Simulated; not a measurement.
{"formula": "Hf3NbZn2", "space_group": "P4/mmm", "property": "orbital make-up of the electronic states", "method": {"name": "r²SCAN, with Löwdin's projections of the states", "program": "our DFT code", "known_error": "In our tests on 61 crystals, our DFT code and VASP agreed within 0.05 eV on a centre and 1 point on a share nine times in ten, but another choice of orbitals often changes a share by 10 to 60% of itself, and typically moves a centre by 0.1 eV, or by 0.3 for an early metal's d and 0.7 for a metal's p."}, "notes": ["Our DFT code projects the states on free atoms' orbitals, made orthogonal by Löwdin's method, and our own script averages over energy, so counts and shares are approximate.", "A shell's centre is the mean energy of the middle 80% of its filled states, over all its element's atoms, and its marks are the means around their 10% and 90% points. Its count includes its share of the bonds, so a formally empty shell has one too.", "In our tests against measurement (in arXiv:1505.05245 and arXiv:2007.11150), r²SCAN put the d states of Zn and Cd 1.6 to 3.2 eV too high.", "Energies are from the Fermi level, and states are counted down to −17 eV. A shell may have gaps between its marks, so its centre is a mean and needn't be a level. Weight in a distant band can pull a mark far out, and the centre too.", "Densities of states are of both spins, and are converged to about 5%, except beside narrow peaks and in dips. Those at the Fermi level are averaged over about 0.1 eV, so beside a steep edge they take in its tail.", "The rest of the states lies in shells that aren't named, such as most elements' outer s, or in no orbital, as between the atoms. Most metals' empty p shells aren't projected on, so their neighbours' counts and shares take in part of that weight.", "These states are calculated without spin–orbit coupling, which would split Hf 5d."], "values": {"filled_shells": {"Hf 5d": {"electrons_per_atom": 3.3, "centre_eV": -1.69, "lower_mark_eV": -4.7, "upper_mark_eV": -0.3}, "Nb 4d": {"electrons_per_atom": 4.4, "centre_eV": -1.42, "lower_mark_eV": -3.1, "upper_mark_eV": -0.3}, "Zn 3d": {"electrons_per_atom": 9.9, "centre_eV": -7.23, "lower_mark_eV": -7.4, "upper_mark_eV": -7.0}}, "states_at_the_fermi_level_per_eV_per_atom": 0.91, "mean_states_per_eV_per_atom_in_ranges_from_the_fermi_level": {"−1.5 to 0 eV": 0.96, "−0.3 to 0 eV": 1.08, "0 to 0.3 eV": 0.74, "0 to 1.5 eV": 0.6}, "shares_at_the_fermi_level_percent": {"Hf 5d": 52, "Nb 4d": 28, "Zn 3d": 1, "the rest": 19}, "states_at_the_fermi_level_per_eV_per_atom_of_its_element": {"Hf 5d": 0.96, "Nb 4d": 1.53, "Zn 3d": 0.017}}, "structure": {"cell": {"a": 3.341, "c": 10.005}, "sites": [["Hf", "1a", 0, 0, 0], ["Hf", "2g", 0, 0, 0.3295], ["Nb", "1d", 0.5, 0.5, 0.5], ["Zn", "2h", 0.5, 0.5, 0.1639]], "relaxed_in": "r²SCAN", "starting_structure": "a calculated one from the Alexandria database"}, "ground_state": {"method": "r²SCAN", "program": "our DFT code", "energy_above_hull_meV_per_atom": 50, "magnetic_order": "none"}, "notes_on_the_results": {"notes": ["Within 1.5 eV of the Fermi level the density of states, per eV and atom and averaged over about 0.1 eV, is highest (1.27) at −0.50 eV. It stays above half of that from −1.23 to +0.42 eV. Within 1.5 eV of the Fermi level it is lowest (0.40) at +0.60 eV."]}, "run_times": {"this_property": ["Our DFT code, r²SCAN single point with density of states (6 atoms, 484 k-points, 2,800-point k-mesh for the density of states): 49 s on 4 vCPUs (AMD EPYC)."]}}